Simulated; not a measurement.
{"formula": "RbTl2VCl6", "space_group": "R-3", "property": "effective masses", "method": {"name": "r²SCAN+U+rVV10 without spin–orbit coupling or phonons, as the bare bands' conductivity masses, averaged over each edge's carriers at 300 K", "program": "The DFT code and BoltzTraP2 26.3.1"}, "notes": ["A carrier's mass is the harmonic mean over directions.", "The distance to the next band is the least at one k-point, among the states within 0.1 eV of the edge.", "A density-of-states mass is that of one band with both spins which would hold as many carriers.", "The moments are held in their order, which a real crystal may have lost at 300 K. Another order, even of nearly the same energy, can halve or double a heavy mass.", "These masses can depend strongly on the U, and with the same U two codes differed by a quarter in one of our tests. Real carriers in such a crystal may hop as small polarons, which are left out.", "Coordinates of k are in the reciprocal axes of the conventional cell.", "The remaining notes are on the crystal's structure and ground state.", "In our tests on five chlorides and bromides, the gap in r²SCAN with a U was up to 1.5 eV too narrow.", "r²SCAN+U+rVV10 can choose the wrong magnetic order, or give one to a crystal that really has none."], "caution": "Some of these results are doubtful; see the notes after them.", "values": {"electron_mass_mₑ": 7.5, "electron_masses_by_direction_mₑ": {"in the ab plane": 12, "along c": 4.2}, "electron_density_of_states_mass_mₑ": 4.0, "effective_density_of_conduction_states_at_300_K_per_cm3": 2e+20, "conduction_bottom_at": "Γ", "distance_to_the_next_conduction_band_of_its_spin_eV": 1.55, "distance_to_the_conduction_bottom_of_the_other_spin_eV": 1.22, "hole_mass_mₑ": 5.1, "hole_masses_by_direction_mₑ": {"in the ab plane": 3.7, "along c": 20}, "hole_density_of_states_mass_mₑ": 7.5, "effective_density_of_valence_states_at_300_K_per_cm3": 5.2e+20, "valence_top_at": "zone-boundary point k = (0.5, 0, 0.5)", "distance_to_the_next_valence_band_of_its_spin_eV": 0.0, "distance_to_the_valence_top_of_the_other_spin_eV": 0.68}, "structure": {"cell": {"a": 7.897, "c": 16.266}, "sites": [["Rb", "3a", 0, 0, 0], ["Tl", "6c", 0, 0, 0.2611], ["V", "3b", 0, 0, 0.5], ["Cl", "18f", 0.0355, 0.2632, 0.5848]], "relaxed_in": "r²SCAN+U+rVV10 (U = 1 eV on V)", "starting_structure": "a calculated one from the Alexandria database"}, "ground_state": {"method": "r²SCAN+U+rVV10", "program": "dft", "energy_above_hull_meV_per_atom": 37, "magnetic_order": "ferromagnetic", "kind_of_order_is_decided_in_this_method": false}, "notes_on_the_results": {"notes": ["The gap of these bands, 1.42 eV, is well under HSE06's, 2.81, but HSE06 can overstate the gaps of such compounds, so either may be the nearer.", "The remaining notes are on the crystal's structure and ground state.", "The magnetic order is undecided, since the lowest states are too close to rank with confidence. The spins lie 7.1 Å or more apart and hardly couple, so they would be paramagnetic at all but the lowest temperatures.", "The gap depends on the order: in r²SCAN+U+rVV10 and on the same k-points, another state, with opposed spins and no net moment, has a gap that is 0.06 eV wider."], "on_the_method": {"known_error": "We have no test on magnets or on bands as narrow as its electrons' and holes', whose masses depend strongly on the functional and the U, and whose real carriers often hop as small polarons."}}, "run_times": {"this_property": ["r²SCAN+U+rVV10 single point with band energies, 5 runs (10 atoms, 6×6×6 k-mesh, spin-polarised): from 15 s (bands at 232 k-points) to 44 s (bands at 320 k-points) on 16 vCPUs, summing to 2.4 min.", "BoltzTraP2, band interpolation and Boltzmann transport (10 atoms, 3 bands, 488 irreducible k-points): 4 s on 4 vCPUs (AMD EPYC).", "Together these used 38 vCPU-minutes."]}}